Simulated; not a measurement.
{"material": "La₀.₅Bi₀.₅Ga₀.₂₅Lu₀.₇₅O₃/PbZrO₃ on La₀.₅Bi₀.₅Ga₀.₂₅Lu₀.₇₅O₃(001)", "family": "junctions of perovskite oxides", "design": {"substrate": "La0.5Bi0.5Ga0.25Lu0.75O3", "face": "001", "first": "La0.5Bi0.5Ga0.25Lu0.75O3", "second": "PbZrO3"}, "junction": "La₀.₅Bi₀.₅Ga₀.₂₅Lu₀.₇₅O₃/PbZrO₃ on La₀.₅Bi₀.₅Ga₀.₂₅Lu₀.₇₅O₃(001)", "structure": "perovskite", "substrate": "La₀.₅Bi₀.₅Ga₀.₂₅Lu₀.₇₅O₃", "face": "(001)", "method": {"program": "dft", "version": "0.2.0 for most permittivities and relaxations of superlattices", "settings": "PAW at 520 eV. Each layer is relaxed in r²SCAN as a strained bulk crystal. Its band edges are those of a dielectric-dependent hybrid, which is PBE0 with its share of exact exchange set once to the inverse of the layer's electronic permittivity in r²SCAN. r²SCAN adds the shifts from a finer k-mesh and from spin–orbit coupling. The potentials at the atoms of an r²SCAN superlattice line up the two layers, whose middles are held while the interfaces relax, and the barriers are the mean of its two interfaces'."}, "check_against_measurements": {"summary": "The barrier for holes was compared with five measured junctions (Schafranek et al., 2011; Treske et al., 2015; Baniecki et al., 2017; Kim et al., 2019; Hoffmann et al., 2026), which are too few for a verdict. Two of the five are photoemission values that their authors think 0.3 and 0.4 eV too small, and two more junctions were left out since laboratories disagree. Its mean error was 0.58 eV in a value, more than the measured values' mean size of 0.34 eV, and 0.43 eV in a change between two junctions, which beats predicting no change (0.73 eV) only through one of the five. Two barriers calculated as 1.1 eV were measured as 0.16 and 0.30 eV, and one calculated as −0.54 eV as 0.15 eV. HSE06, which hadn't been chosen beforehand, did better on the same five, with 0.37 eV in a value and 0.16 eV in a change. The barrier for electrons did worse than predicting no change, with a mean error of 1.2 eV on six junctions, whose values were derived from valence offsets and gaps, or from tunnelling fits that their authors call underestimates (Kim et al., 2017 and 2019; Cho et al., 2021). Alloys and the gaps are unchecked.", "properties": {"barrier for holes": {"bar": "missed, with too few cases, an error in a change of 0.43 eV, against a bar of 0.35 and 0.73 for predicting no change, and an error in a value of 0.58 eV, against a bar of 0.17", "least_change_taken_as_resolved": "0.75 eV"}}, "failed": {"barrier for electrons": "an error in a change of 0.83 eV, against a bar of 0.13 and 0.27 for predicting no change"}}, "warnings": "An alloy is one small ordered cell, the interfaces are undoped, and the atoms don't vibrate. Whether a layer could be grown, or would relax its strain, separate or take another structure, is untested. Each bulk layer keeps a centre of inversion, so a ferroelectric is calculated unpolarised. The superlattice's free planes can polarise. In five junctions with a titanate, barring their moves in the plane changed the r²SCAN line-up by up to 0.05 eV. Relaxed in the DFT code's r²SCAN, eleven alloys' lattice constants lay from 0.1% below to 0.8% above the interpolated ones, so an alloy's strains can be out by that much. Two B cations in equal amounts are in rock-salt order, whose gap may be far from a random alloy's. The layers share an AO plane at one interface and a BO₂ plane at the other, and the barriers are the mean of the two. Those planes leave no charge even where the cations' valences differ, so any electron gas is left out.", "definitions": "The barrier for electrons is the second layer's conduction edge less the first's, and that for holes is the first's valence edge less the second's. Of the four methods, the last is the result, and the only one that the check against measurements speaks of. The substrate only sets the lattice in the plane. Strain is positive under tension, against a lattice that in an alloy is interpolated linearly between calculated ones.", "barriers_from_the_first_layer_into_the_second_eV": {"r²SCAN": {"electrons": -0.44, "holes": 0.208}, "HSE06": {"electrons": -0.488, "holes": 0.113}, "dielectric-dependent hybrid": {"electrons": -0.572, "holes": 0.004}, "that hybrid with spin–orbit coupling": {"electrons": -0.36, "holes": 0.05}}, "calculated_alignment": "between straddling and staggered, as one barrier is under 0.1 eV", "layers": [{"material": "La₀.₅Bi₀.₅Ga₀.₂₅Lu₀.₇₅O₃", "is_an_ordered_model_of_an_alloy": true, "strains_along_the_cell_vectors_in_the_plane_percent": [0.0, 0.0], "principal_strains_in_the_plane_percent": [0.0, 0.0], "strain_along_the_growth_percent": 0.33, "mean_bonds_A": {"Ga–O": 2.046, "Lu–O": 2.205}, "mean_B_O_B_angles_degrees": {"in the plane": 143.2, "across the plane": 142.9}, "electronic_permittivity_r2scan": 5.07, "share_of_exact_exchange": 0.197, "orbitals_of_the_edges_r2scan": {"valence": {"O 2p": 0.779, "Lu 4f": 0.045, "La 5d": 0.008, "La 4f": 0.011, "Bi 6s": 0.138, "Bi 6p": 0.012}, "conduction": {"O 2s": 0.104, "O 2p": 0.16, "Ga 4p": 0.026, "Lu 5s": 0.005, "Lu 6s": 0.013, "Lu 5d": 0.113, "La 6s": 0.04, "La 5d": 0.024, "La 4f": 0.017, "Bi 6p": 0.489}}, "gap_eV": {"r²SCAN": 3.475, "HSE06": 4.194, "dielectric-dependent hybrid": 4.512, "that hybrid with spin–orbit coupling": 3.875}, "structure_before_relaxing_A": {"symbols": ["O", "O", "O", "O", "O", "O", "O", "O", "O", "O", "O", "O", "Ga", "Lu", "Lu", "Lu", "La", "Bi", "La", "Bi"], "cell": [[5.799, 0.0, 0.0], [0.0, 5.799, 0.0], [0.0, 0.0, 8.201]], "positions": [[1.304775, 1.594725, -0.205026], [4.204275, 1.304775, 0.205026], [1.594725, 4.494225, -0.205026], [4.494225, 4.204275, 0.205026], [0.289949, 0.0, 2.05025], [2.609551, 2.8995, 2.05025], [1.304775, 1.594725, 4.305526], [4.204275, 1.304775, 3.895474], [1.594725, 4.494225, 4.305526], [4.494225, 4.204275, 3.895474], [-0.289949, 0.0, 6.15075], [3.189449, 2.8995, 6.15075], [0.0, 0.0, 0.0], [2.8995, 2.8995, 0.0], [0.0, 0.0, 4.1005], [2.8995, 2.8995, 4.1005], [2.8995, 0.0, 2.05025], [0.0, 2.8995, 2.05025], [2.8995, 0.0, 6.15075], [0.0, 2.8995, 6.15075]]}, "structure_after_relaxing_A": {"symbols": ["O", "O", "O", "O", "O", "O", "O", "O", "O", "O", "O", "O", "Ga", "Lu", "Lu", "Lu", "La", "Bi", "La", "Bi"], "cell": [[5.799, 0.0, 0.0], [0.0, 5.799, 0.0], [-0.0038, -0.040987, 8.228345]], "positions": [[1.062251, 1.657871, 7.779772], [4.104607, 1.087071, 0.394816], [1.690593, 4.670943, 7.833529], [4.732949, 4.100143, 0.448573], [0.584006, 0.202322, 1.935891], [2.170127, 3.100374, 2.044215], [1.10526, 1.774417, 4.752205], [3.915973, 1.008968, 3.72971], [1.879226, 4.749045, 4.498635], [4.68994, 3.983596, 3.476141], [5.211194, -0.243309, 6.292455], [3.625072, 2.657639, 6.184131], [0.0, 0.0, -0.0], [2.8995, 2.8995, 0.0], [-0.0019, -0.020493, 4.114173], [2.8976, 2.879007, 4.114173], [2.93647, -0.237718, 2.027556], [-0.059994, 2.694353, 1.932285], [2.85873, 0.196732, 6.200789], [0.056193, 3.063661, 6.29606]]}}, {"material": "PbZrO₃", "is_an_ordered_model_of_an_alloy": false, "strains_along_the_cell_vectors_in_the_plane_percent": [-0.8, -0.8], "principal_strains_in_the_plane_percent": [-0.8, -0.8], "strain_along_the_growth_percent": 0.71, "mean_bonds_A": {"Zr–O": 2.103}, "mean_B_O_B_angles_degrees": {"in the plane": 156.1, "across the plane": 158.8}, "electronic_permittivity_r2scan": 5.93, "share_of_exact_exchange": 0.169, "orbitals_of_the_edges_r2scan": {"valence": {"O 2p": 0.763, "Pb 6s": 0.23}, "conduction": {"O 2s": 0.146, "O 2p": 0.093, "Zr 4s": 0.011, "Zr 5s": 0.014, "Zr 4d": 0.056, "Pb 6p": 0.679}}, "gap_eV": {"r²SCAN": 3.242, "HSE06": 3.819, "dielectric-dependent hybrid": 3.944, "that hybrid with spin–orbit coupling": 3.566}, "structure_before_relaxing_A": {"symbols": ["O", "O", "O", "O", "O", "O", "O", "O", "O", "O", "O", "O", "Zr", "Zr", "Zr", "Zr", "Pb", "Pb", "Pb", "Pb"], "cell": [[5.799, 0.0, 0.0], [0.0, 5.799, 0.0], [0.0, 0.0, 8.307137]], "positions": [[1.304775, 1.594725, -0.207691], [4.204275, 1.304775, 0.207691], [1.594725, 4.494225, -0.207691], [4.494225, 4.204275, 0.207691], [0.289933, 0.0, 2.076784], [2.609567, 2.8995, 2.076784], [1.304775, 1.594725, 4.361259], [4.204275, 1.304775, 3.945878], [1.594725, 4.494225, 4.361259], [4.494225, 4.204275, 3.945878], [-0.289933, 0.0, 6.230353], [3.189433, 2.8995, 6.230353], [0.0, 0.0, 0.0], [2.8995, 2.8995, 0.0], [0.0, 0.0, 4.153568], [2.8995, 2.8995, 4.153568], [2.8995, 0.0, 2.076784], [0.0, 2.8995, 2.076784], [2.8995, 0.0, 6.230353], [0.0, 2.8995, 6.230353]]}, "structure_after_relaxing_A": {"symbols": ["O", "O", "O", "O", "O", "O", "O", "O", "O", "O", "O", "O", "Zr", "Zr", "Zr", "Zr", "Pb", "Pb", "Pb", "Pb"], "cell": [[5.799, 0.0, 0.0], [0.0, 5.799, 0.0], [0.0, 0.0, 8.325722]], "positions": [[1.216008, 1.681627, 8.044507], [4.115508, 1.217873, 0.281214], [1.683492, 4.581127, 8.044507], [4.582992, 4.117373, 0.281214], [0.385801, 0.053361, 2.08143], [2.513699, 2.952861, 2.08143], [1.216008, 1.681627, 4.444075], [4.115508, 1.217873, 3.881646], [1.683492, 4.581127, 4.444075], [4.582992, 4.117373, 3.881646], [5.413199, -0.053361, 6.244291], [3.285301, 2.846139, 6.244291], [0.0, 0.0, -0.0], [2.8995, 2.8995, -0.0], [0.0, 0.0, 4.162861], [2.8995, 2.8995, 4.162861], [2.912661, -0.09385, 2.08143], [-0.013161, 2.80565, 2.08143], [2.886339, 0.09385, 6.244291], [0.013161, 2.99335, 6.244291]]}}], "superlattice": {"thicknesses_A": {"La₀.₅Bi₀.₅Ga₀.₂₅Lu₀.₇₅O₃": 22.6, "PbZrO₃": 27.1}, "atoms_held": [1, 3, 6, 8, 11, 14, 17, 20, 23, 26, 29, 31, 34, 36, 39, 42, 45, 48, 51, 53, 56, 59, 63, 66, 70, 73, 76, 79, 82, 85, 89, 92, 95, 98, 102, 105, 108, 111, 115, 118], "structure_before_relaxing_A": {"symbols": ["O", "O", "O", "O", "O", "O", "O", "O", "O", "O", "O", "O", "O", "O", "O", "O", "O", "O", "O", "O", "O", "O", "O", "O", "O", "O", "O", "O", "O", "O", "O", "O", "O", "Ga", "Ga", "Ga", "Lu", "Lu", "Lu", "Lu", "Lu", "Lu", "Lu", "Lu", "La", "La", "La", "Bi", "Bi", "Bi", "La", "La", "Bi", "Bi", "Bi", "O", "O", "O", "O", "O", "O", "O", "O", "O", "O", "O", "O", "O", "O", "O", "O", "O", "O", "O", "O", "O", "O", "O", "O", "O", "O", "O", "O", "O", "O", "O", "O", "O", "O", "O", "O", "O", "O", "O", "Zr", "Zr", "Zr", "Zr", "Zr", "Zr", "Zr", "Zr", "Zr", "Zr", "Zr", "Zr", "Zr", "Pb", "Pb", "Pb", "Pb", "Pb", "Pb", "Pb", "Pb", "Pb", "Pb", "Pb", "Pb", "Pb"], "cell": [[5.799, 0.0, 0.0], [0.0, 5.799, 0.0], [-0.01045, -0.112714, 49.686545]], "positions": [[1.055601, 1.586144, 49.237972], [1.062251, 1.657871, 7.779772], [1.058451, 1.616884, 16.008117], [4.100807, 1.046084, 8.623161], [4.097007, 1.005097, 16.851506], [1.683943, 4.599216, 49.291729], [1.690593, 4.670943, 7.833529], [1.686793, 4.629956, 16.061874], [4.729149, 4.059156, 8.676918], [4.725349, 4.018169, 16.905263], [0.584006, 0.202322, 1.935891], [0.580206, 0.161335, 10.164236], [0.576406, 0.120348, 18.392581], [2.170127, 3.100374, 2.044215], [2.166327, 3.059387, 10.27256], [2.162527, 3.0184, 18.500905], [1.10526, 1.774417, 4.752205], [1.10146, 1.73343, 12.98055], [1.09766, 1.692443, 21.208895], [3.915973, 1.008968, 3.72971], [3.912173, 0.967981, 11.958055], [3.908373, 0.926994, 20.1864], [1.879226, 4.749045, 4.498635], [1.875426, 4.708058, 12.72698], [1.871626, 4.667071, 20.955325], [4.68994, 3.983596, 3.476141], [4.68614, 3.942609, 11.704486], [4.68234, 3.901622, 19.932831], [5.211194, 5.555691, 6.292455], [5.207394, 5.514704, 14.5208], [3.625072, 2.657639, 6.184131], [3.621272, 2.616652, 14.412476], [3.617472, 2.575665, 22.640821], [0.0, -0.0, -0.0], [5.7952, 5.758013, 8.228345], [5.7914, 5.717026, 16.45669], [2.8957, 2.858513, 8.228345], [2.8919, 2.817526, 16.45669], [5.7971, 5.778507, 4.114173], [5.7933, 5.73752, 12.342518], [5.7895, 5.696533, 20.570863], [2.8976, 2.879007, 4.114173], [2.8938, 2.83802, 12.342518], [2.89, 2.797033, 20.570863], [2.93647, 5.561282, 2.027556], [2.93267, 5.520295, 10.255901], [2.92887, 5.479308, 18.484246], [5.739006, 2.694353, 1.932285], [5.735206, 2.653366, 10.16063], [5.731406, 2.612379, 18.388975], [2.85873, 0.196732, 6.200789], [2.85493, 0.155745, 14.429134], [0.056193, 3.063661, 6.29606], [0.052393, 3.022674, 14.524405], [0.048593, 2.981687, 22.75275], [1.205558, 1.568913, 24.428165], [1.205558, 1.568913, 32.753887], [1.205558, 1.568913, 41.079609], [4.105058, 1.105159, 24.990594], [4.105058, 1.105159, 33.316316], [4.105058, 1.105159, 41.642038], [4.115508, 1.217873, 0.281214], [1.673042, 4.468413, 24.428165], [1.673042, 4.468413, 32.753887], [1.673042, 4.468413, 41.079609], [4.572542, 4.004659, 24.990594], [4.572542, 4.004659, 33.316316], [4.572542, 4.004659, 41.642038], [4.582992, 4.117373, 0.281214], [0.375351, -0.059353, 26.79081], [0.375351, -0.059353, 35.116532], [0.375351, -0.059353, 43.442254], [2.503249, 2.840147, 26.79081], [2.503249, 2.840147, 35.116532], [2.503249, 2.840147, 43.442254], [1.205558, 1.568913, 29.153455], [1.205558, 1.568913, 37.479177], [1.205558, 1.568913, 45.804899], [4.105058, 1.105159, 28.591026], [4.105058, 1.105159, 36.916748], [4.105058, 1.105159, 45.24247], [1.673042, 4.468413, 29.153455], [1.673042, 4.468413, 37.479177], [1.673042, 4.468413, 45.804899], [4.572542, 4.004659, 28.591026], [4.572542, 4.004659, 36.916748], [4.572542, 4.004659, 45.24247], [5.402749, 5.632925, 22.627949], [5.402749, 5.632925, 30.953671], [5.402749, 5.632925, 39.279393], [5.402749, 5.632925, 47.605115], [3.274851, 2.733425, 30.953671], [3.274851, 2.733425, 39.279393], [3.274851, 2.733425, 47.605115], [5.78855, 5.686286, 24.70938], [5.78855, 5.686286, 33.035102], [5.78855, 5.686286, 41.360824], [2.88905, 2.786786, 24.70938], [2.88905, 2.786786, 33.035102], [2.88905, 2.786786, 41.360824], [2.8995, 2.8995, 0.0], [5.78855, 5.686286, 28.872241], [5.78855, 5.686286, 37.197963], [5.78855, 5.686286, 45.523685], [2.88905, 2.786786, 28.872241], [2.88905, 2.786786, 37.197963], [2.88905, 2.786786, 45.523685], [2.902211, 5.592436, 26.79081], [2.902211, 5.592436, 35.116532], [2.902211, 5.592436, 43.442254], [5.775389, 2.692936, 26.79081], [5.775389, 2.692936, 35.116532], [5.775389, 2.692936, 43.442254], [2.875889, -0.018864, 22.627949], [2.875889, -0.018864, 30.953671], [2.875889, -0.018864, 39.279393], [2.875889, -0.018864, 47.605115], [0.002711, 2.880636, 30.953671], [0.002711, 2.880636, 39.279393], [0.002711, 2.880636, 47.605115]]}, "structure_after_relaxing_A": {"symbols": ["O", "O", "O", "O", "O", "O", "O", "O", "O", "O", "O", "O", "O", "O", "O", "O", "O", "O", "O", "O", "O", "O", "O", "O", "O", "O", "O", "O", "O", "O", "O", "O", "O", "Ga", "Ga", "Ga", "Lu", "Lu", "Lu", "Lu", "Lu", "Lu", "Lu", "Lu", "La", "La", "La", "Bi", "Bi", "Bi", "La", "La", "Bi", "Bi", "Bi", "O", "O", "O", "O", "O", "O", "O", "O", "O", "O", "O", "O", "O", "O", "O", "O", "O", "O", "O", "O", "O", "O", "O", "O", "O", "O", "O", "O", "O", "O", "O", "O", "O", "O", "O", "O", "O", "O", "O", "Zr", "Zr", "Zr", "Zr", "Zr", "Zr", "Zr", "Zr", "Zr", "Zr", "Zr", "Zr", "Zr", "Pb", "Pb", "Pb", "Pb", "Pb", "Pb", "Pb", "Pb", "Pb", "Pb", "Pb", "Pb", "Pb"], "cell": [[5.799, 0.0, 0.0], [0.0, 5.799, 0.0], [-0.01045, -0.112714, 49.686545]], "positions": [[1.29108, 1.429895, 49.408884], [1.062251, 1.657871, 7.779772], [1.052998, 1.615004, 15.998591], [4.100807, 1.046084, 8.623161], [4.072972, 0.989699, 16.827382], [1.659649, 4.44511, 49.416552], [1.690593, 4.670943, 7.833529], [1.680246, 4.625448, 16.056653], [4.729149, 4.059156, 8.676918], [4.709219, 4.019985, 16.920461], [0.555475, 0.116264, 1.946209], [0.580206, 0.161335, 10.164236], [0.553861, 0.123128, 18.363621], [2.325177, 3.065645, 1.961425], [2.166327, 3.059387, 10.27256], [2.160143, 3.023679, 18.503093], [1.115911, 1.760988, 4.753865], [1.10146, 1.73343, 12.98055], [0.912482, 1.835653, 21.025474], [3.924594, 1.003316, 3.682685], [3.912173, 0.967981, 11.958055], [3.873973, 0.954422, 20.133594], [1.900601, 4.752261, 4.434621], [1.875426, 4.708058, 12.72698], [1.791871, 4.647075, 20.907727], [4.692848, 3.963554, 3.44889], [4.68614, 3.942609, 11.704486], [4.64438, 3.916264, 19.978917], [5.208072, 5.551888, 6.281797], [5.207394, 5.514704, 14.5208], [3.622933, 2.648578, 6.167532], [3.621272, 2.616652, 14.412476], [3.569899, 2.789896, 22.709703], [0.073085, 0.00846, 0.020513], [5.7952, 5.758013, 8.228345], [5.77458, 5.721142, 16.442704], [2.8957, 2.858513, 8.228345], [2.889722, 2.809185, 16.456039], [5.795478, 5.778912, 4.094061], [5.7933, 5.73752, 12.342518], [5.764205, 5.737579, 20.500533], [2.892613, 2.863392, 4.082232], [2.8938, 2.83802, 12.342518], [2.854142, 2.780347, 20.595709], [2.925298, 5.561434, 1.977956], [2.93267, 5.520295, 10.255901], [2.909318, 5.464964, 18.449818], [5.680264, 2.78159, 1.847238], [5.735206, 2.653366, 10.16063], [5.732273, 2.627715, 18.434795], [2.851734, 0.186257, 6.183478], [2.85493, 0.155745, 14.429134], [0.050488, 3.047483, 6.292253], [0.052393, 3.022674, 14.524405], [0.013002, 3.072705, 22.639669], [1.156092, 1.647363, 24.317541], [1.205558, 1.568913, 32.753887], [1.219552, 1.561587, 41.117685], [4.132925, 1.163083, 25.091194], [4.105058, 1.105159, 33.316316], [4.090215, 1.096919, 41.627359], [4.26384, 1.29887, 0.40971], [1.636559, 4.4542, 24.388624], [1.673042, 4.468413, 32.753887], [1.680604, 4.479063, 41.096236], [4.536764, 4.071235, 25.106092], [4.572542, 4.004659, 33.316316], [4.592891, 3.991998, 41.601161], [4.619519, 4.173191, 0.406839], [0.406502, -0.064691, 26.795742], [0.375351, -0.059353, 35.116532], [0.339103, -0.258456, 43.481605], [2.502226, 2.823283, 26.798244], [2.503249, 2.840147, 35.116532], [2.589654, 2.96746, 43.462674], [1.239094, 1.555085, 29.190739], [1.205558, 1.568913, 37.479177], [1.237645, 1.560486, 45.769664], [4.138695, 1.141406, 28.587696], [4.105058, 1.105159, 36.916748], [4.11637, 1.121336, 45.312935], [1.657388, 4.45481, 29.178561], [1.673042, 4.468413, 37.479177], [1.682772, 4.48105, 45.825214], [4.550925, 4.046065, 28.576025], [4.572542, 4.004659, 36.916748], [4.615969, 3.994924, 45.347418], [5.309029, 5.438852, 22.690132], [5.401113, 5.627676, 30.956333], [5.402749, 5.632925, 39.279393], [5.485564, 5.525596, 47.718383], [3.287762, 2.744559, 30.958872], [3.274851, 2.733425, 39.279393], [3.287672, 2.935775, 47.618986], [5.783191, 5.744195, 24.725917], [5.78855, 5.686286, 33.035102], [5.769971, 5.721434, 41.378453], [2.900958, 2.818538, 24.74175], [2.88905, 2.786786, 33.035102], [2.892897, 2.790179, 41.35824], [2.827583, 2.801212, -0.065605], [5.809893, 5.707602, 28.873666], [5.78855, 5.686286, 37.197963], [5.762527, 5.752392, 45.618425], [2.885668, 2.798106, 28.880848], [2.88905, 2.786786, 37.197963], [2.881918, 2.768708, 45.535503], [2.957883, 5.628019, 26.822967], [2.902211, 5.592436, 35.116532], [2.813031, 5.558158, 43.467521], [5.738826, 2.768284, 26.81007], [5.775389, 2.692936, 35.116532], [5.755082, 2.944392, 43.484435], [2.856066, 0.014445, 22.566332], [2.881307, -0.017294, 30.965456], [2.875889, -0.018864, 39.279393], [2.794461, -0.199645, 47.650041], [0.006437, 2.895955, 30.968722], [0.002711, 2.880636, 39.279393], [-0.072004, 3.072706, 47.639319]]}}, "run_times": ["r²SCAN relaxation of a strained layer in the DFT code, 4 runs (20 atoms): 41 to 274 s each on 16 vCPUs (Intel Xeon).", "r²SCAN bands and permittivity of a strained layer in the DFT code, 2 runs (20 atoms): 87 to 236 s each on 16 vCPUs (Intel Xeon).", "r²SCAN, HSE06, dielectric-dependent hybrid and spin–orbit levels of a strained layer in the DFT code, 2 runs (20 atoms): 207 to 389 s each on 16 vCPUs (AMD EPYC, Intel Xeon).", "r²SCAN relaxation of the superlattice (120 atoms): 336 s on 16 vCPUs (AMD EPYC)."]}